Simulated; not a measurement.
{"property": "core-level binding energies and their shifts (XPS)", "surface": "bare Rh(111)", "series": ["Core levels after adsorption of CCTBA on the close-packed faces of bare metals, changing the metal"], "slab": "The slab was cut from the bulk crystal, with 4 atomic layers. The lowest 2 are held at the bulk's places. Here its cell has 64 Rh, 12 C, 2 Co, 6 O and 10 H in all, on 0.99 nm², which makes 1.01 of the added species per nm².", "definition": "A binding energy is the energy that takes one electron out of that atom's core shell, with the other electrons relaxed and the nuclei held, as in the main line of an X-ray photoelectron spectrum (XPS). It counts from the Fermi level. For a shift from a gas, the clean face's work function is added. A shift is this line less the other, so that a positive one is a higher binding energy. Its initial-state part is the change in the depth of the shell's Kohn–Sham level without a hole, and its final-state part is the rest, which is negative where the hole is better screened. Satellites, multiplets and vibrations are left out.", "method": "Plane-wave PAW DFT in VASP 6.6.1, in r²SCAN, RPBE and PBEsol, all on that one structure, with a cutoff of 450 eV, real-space projectors, Gaussian smearing of 0.15 eV, a Γ-centred 3×3 mesh, and the Coulomb kernel cut off across the vacuum. The PAW files are Rh, C, Co, O and H. Each energy is the difference of two self-consistent total energies, with and without the hole (ΔSCF). The hole is spherical and has no spin, and the rest of the core is frozen. The runs have no spin. The electron goes to the Fermi level. Our own classical correction, for a charge and its mirror image with the calculated dipole, takes out the repulsion of the hole's periodic images. Charges are Bader's, from critic2, and count the hole's own. They're only a rough guide to a shift, since a hole makes its atom's basin swell, and the border between two atoms of one element moves easily. So a species' gain of Bader electrons overstates what the hole draws from the slab, most of all where its atom is bonded to the surface. A bond here is a distance within about 0.4 Å of the sum of two covalent radii.", "scale": "The calculation gives only differences, so each functional is made to match one measured line of each element, which no shift depends on: Co 2p3/2 at 778.06 eV from the Fermi level in CoTe₂ (as given by Shelke et al., 2025); C 1s at 290.84 eV in CH4 gas (as given by Wang and Chong, 2025); O 1s at 539.9 eV in H2O gas (as given by Ozaki et al., 2016); Rh 3d5/2 at 307.2 eV from the Fermi level in rhodium (as given by the X-Ray Data Booklet).", "known_errors": "Our lab check was on faces of metals, clean and with atoms or small molecules. r²SCAN missed 19 measured shifts of the substrate's own top atoms by 0.07 eV on average, or 20% of their mean size (RPBE by 0.06 eV and PBEsol by 0.06 eV), and by 0.1 at most, and had the right sign in 15 of the 15 of 0.2 eV or more. It missed 34 binding energies by 0.20 eV on average, or 0.05% (RPBE by 0.26 eV and PBEsol by 0.27 eV), and by 0.7 at most. In a change of those from one species or surface to another it missed by 0.29 eV, or 23% of the changes' mean size. That met our own marks. It had no case like this one, with such a species on this sort of substrate, so these values' errors may be larger. A transition metal's own line in a compound is less sure: r²SCAN missed 6 measured shifts of Ti, Cr, Fe and Co between gases by 0.45 eV on average, or 18% (HSE06 by 0.30 eV). The scale of Co is set in a metallic crystal, and carries over to other materials less well. On such scales r²SCAN's binding energies of gases were off from measurements by -0.1 to +0.1 eV for Sn, -1.2 to -0.3 eV for Ti, -1.1 to -0.3 eV for Cr, +0.3 to +0.4 eV for Fe and +0.2 to +0.9 eV for Co (at most 0.3%), and no other element was tested. A distance between such a line and another element's has that error too, and shifts between like compounds should be surer. On the molecules by which we chose the PAW files, r²SCAN's shifts differed on average from those of all-electron PySCF, whose whole core relaxes, by 0.04 eV for Co (5%; 2 molecules; 0.17 eV in the final-state part alone), 0.05 eV for C (1%; 10 molecules; 0.03 eV in the final-state part alone) and 0.03 eV for O (2%; 8 molecules; 0.05 eV in the final-state part alone). No all-electron calculation has tested the frozen core of Rh. In tests on Al, Cu or Ru, a line moved by 0.02 eV on average and 0.07 at most with the holes twice as far apart, at the same coverage (6 holes, in PBEsol); by 0.01 eV on average and 0.02 at most with a finer k-mesh (6 holes, in PBEsol); by 0.04 eV on average and 0.14 at most with a cutoff of 600 eV and exact projectors (6 holes, in r²SCAN). At the top of a tall species the holes' distance moved one by 0.11 eV. No thicker slab of a metal was tested. No shift of a surface species from a free molecule was checked against measurements, and such a one also has the error of the face's vacuum level. The lines are for this coverage, and include the field of the species in the other cells. In three PBEsol tests outside metals, a quarter of the coverage moved a line by 0.14 to 0.37 eV, or 14 to 27% of the species' change to the vacuum level. A line also depends on its structure: bonds 0.02 Å shorter moved one molecule's Hf 4f by 0.22 eV.", "doubts_on_the_structure": ["It counts as whole, but has 3 Co–C bonds stretched by over 18%, and so has gone part of the way to a reaction."], "not_calculated": "The lines of 1 further sort of atom in or beside the species.", "substrate": {"about": "Its own lines are of a hole in a supercell of 64 atoms of the bulk crystal, at the slab's calculated lattice. The scales' crystals have lattices of their own, so even a pure metal's line can differ a little from the one that sets its scale.", "binding_energy_eV": {"Rh 3d5/2": {"r²SCAN": 307.22, "RPBE": 307.22, "PBEsol": 307.22}}, "clean_face's_work_function_eV": {"r²SCAN": 5.14, "RPBE": 4.97, "PBEsol": 5.29}, "work_function_with_the_species_in_r²SCAN_eV": 5.43}, "lines": [{"line": "Co 2p3/2", "atom": "Co1", "which_is": "Co in CCTBA, bonded to 3 C and Co, and to Rh of the surface", "atoms_like_it_with_itself": 1, "bond_lengths_ang": {"C": [1.73, 1.83, 1.88], "Co": [2.71], "surface Rh": [2.59]}, "height_over_the_clean_face's_outermost_heavy_atom_ang": 2.1, "binding_energy_eV": {"r²SCAN": 778.68, "RPBE": 778.73, "PBEsol": 778.75}, "shifts": [{"from": "free CCTBA's Co bonded to 5 C and Co", "eV": {"r²SCAN": -3.03, "RPBE": -3.01, "PBEsol": -2.8}, "initial-state_part_in_r²SCAN_eV": -0.79, "final-state_part_in_r²SCAN_eV": -2.24}], "in_r²SCAN": {"bader_charge_without_and_with_the_hole_e": [0.49, 0.35], "species'_gain_of_bader_electrons_with_the_hole": 0.99, "correction_for_the_hole's_images_already_included_eV": 0.0}}, {"line": "C 1s", "atom": "C2", "which_is": "C in CCTBA, bonded to H, C and Co, and to 2 Rh of the surface", "atoms_like_it_with_itself": 1, "bond_lengths_ang": {"H": [1.15], "C": [1.4], "Co": [2.19], "surface Rh": [2.01, 2.15]}, "height_over_the_clean_face's_outermost_heavy_atom_ang": 1.7, "binding_energy_eV": {"r²SCAN": 283.98, "RPBE": 284.06, "PBEsol": 284.21}, "shifts": [{"from": "free CCTBA's C bonded to H, C and 2 Co", "eV": {"r²SCAN": -1.07, "RPBE": -1.07, "PBEsol": -0.87}, "initial-state_part_in_r²SCAN_eV": 1.23, "final-state_part_in_r²SCAN_eV": -2.3}], "in_r²SCAN": {"bader_charge_without_and_with_the_hole_e": [-0.37, -1.14], "species'_gain_of_bader_electrons_with_the_hole": 1.08, "correction_for_the_hole's_images_already_included_eV": 0.0}}, {"line": "O 1s", "atom": "O3", "which_is": "O in CCTBA, bonded to C", "atoms_like_it_with_itself": 4, "bond_lengths_ang": {"C": [1.18]}, "height_over_the_clean_face's_outermost_heavy_atom_ang": 2.8, "binding_energy_eV": {"r²SCAN": 530.92, "RPBE": 530.89, "PBEsol": 530.99}, "shifts": [{"from": "free CCTBA's O bonded to C", "eV": {"r²SCAN": -3.46, "RPBE": -3.45, "PBEsol": -3.26}, "initial-state_part_in_r²SCAN_eV": -0.85, "final-state_part_in_r²SCAN_eV": -2.61}], "in_r²SCAN": {"bader_charge_without_and_with_the_hole_e": [-1.15, -0.75], "species'_gain_of_bader_electrons_with_the_hole": 0.9, "range_of_the_like_atoms'_initial-state_shifts_from_this_one_eV": [-0.01, 0.18], "correction_for_the_hole's_images_already_included_eV": 0.0}}, {"line": "O 1s", "atom": "O4", "which_is": "O in CCTBA, bonded to C", "atoms_like_it_with_itself": 2, "bond_lengths_ang": {"C": [1.15]}, "height_over_the_clean_face's_outermost_heavy_atom_ang": 5.0, "doubt": "The hole draws much of an electron from the slab, although it lies over 4 Å above the surface. That state may be weak in a spectrum, whose main line would then lie higher.", "binding_energy_eV": {"r²SCAN": 532.14, "RPBE": 532.07, "PBEsol": 532.15}, "shifts": [{"from": "free CCTBA's O bonded to C", "eV": {"r²SCAN": -2.25, "RPBE": -2.28, "PBEsol": -2.11}, "initial-state_part_in_r²SCAN_eV": -0.15, "final-state_part_in_r²SCAN_eV": -2.1}], "in_r²SCAN": {"bader_charge_without_and_with_the_hole_e": [-1.12, -0.71], "species'_gain_of_bader_electrons_with_the_hole": 0.95, "range_of_the_like_atoms'_initial-state_shifts_from_this_one_eV": [0.0, 0.3], "correction_for_the_hole's_images_already_included_eV": -0.03}}, {"line": "Co 2p3/2", "atom": "Co5", "which_is": "Co in CCTBA, bonded to H, 4 C and Co, and to Rh of the surface", "atoms_like_it_with_itself": 1, "bond_lengths_ang": {"H": [1.72], "C": [1.74, 1.88, 1.92, 2.19], "Co": [2.71], "surface Rh": [2.71]}, "height_over_the_clean_face's_outermost_heavy_atom_ang": 2.3, "binding_energy_eV": {"r²SCAN": 778.81, "RPBE": 778.87, "PBEsol": 778.89}, "shifts": [{"from": "free CCTBA's Co bonded to 5 C and Co", "eV": {"r²SCAN": -2.95, "RPBE": -2.92, "PBEsol": -2.7}, "initial-state_part_in_r²SCAN_eV": -0.63, "final-state_part_in_r²SCAN_eV": -2.32}], "in_r²SCAN": {"bader_charge_without_and_with_the_hole_e": [0.54, 0.4], "species'_gain_of_bader_electrons_with_the_hole": 0.98, "correction_for_the_hole's_images_already_included_eV": 0.0}}, {"line": "C 1s", "atom": "C6", "which_is": "C in CCTBA, bonded to 2 C, and to 2 Rh of the surface", "atoms_like_it_with_itself": 1, "bond_lengths_ang": {"C": [1.4, 1.53], "surface Rh": [2.02, 2.21]}, "height_over_the_clean_face's_outermost_heavy_atom_ang": 1.8, "binding_energy_eV": {"r²SCAN": 283.62, "RPBE": 283.7, "PBEsol": 283.89}, "shifts": [{"from": "free CCTBA's C bonded to 2 C and 2 Co", "eV": {"r²SCAN": -1.56, "RPBE": -1.57, "PBEsol": -1.39}, "initial-state_part_in_r²SCAN_eV": 0.78, "final-state_part_in_r²SCAN_eV": -2.34}], "in_r²SCAN": {"bader_charge_without_and_with_the_hole_e": [-0.17, -1.06], "species'_gain_of_bader_electrons_with_the_hole": 1.1, "correction_for_the_hole's_images_already_included_eV": 0.0}}, {"line": "C 1s", "atom": "C7", "which_is": "C in CCTBA, bonded to O and Co, and to Rh of the surface", "atoms_like_it_with_itself": 4, "bond_lengths_ang": {"O": [1.18], "Co": [1.83], "surface Rh": [2.01]}, "height_over_the_clean_face's_outermost_heavy_atom_ang": 2.1, "binding_energy_eV": {"r²SCAN": 285.43, "RPBE": 285.36, "PBEsol": 285.56}, "shifts": [{"from": "free CCTBA's C bonded to O and Co (the mean of 6 such atoms, at 293.23 eV in r²SCAN, which lie from 293.15 to 293.38)", "eV": {"r²SCAN": -2.66, "RPBE": -2.57, "PBEsol": -2.4}, "initial-state_part_in_r²SCAN_eV": -0.02, "final-state_part_in_r²SCAN_eV": -2.64}], "in_r²SCAN": {"bader_charge_without_and_with_the_hole_e": [0.84, 0.17], "species'_gain_of_bader_electrons_with_the_hole": 1.03, "range_of_the_like_atoms'_initial-state_shifts_from_this_one_eV": [-0.02, 0.17], "correction_for_the_hole's_images_already_included_eV": 0.0}}, {"line": "C 1s", "atom": "C8", "which_is": "C in CCTBA, bonded to O and Co", "atoms_like_it_with_itself": 2, "bond_lengths_ang": {"O": [1.15], "Co": [1.73]}, "height_over_the_clean_face's_outermost_heavy_atom_ang": 3.9, "binding_energy_eV": {"r²SCAN": 285.63, "RPBE": 285.44, "PBEsol": 285.65}, "shifts": [{"from": "free CCTBA's C bonded to O and Co (the mean of 6 such atoms, at 293.23 eV in r²SCAN, which lie from 293.15 to 293.38)", "eV": {"r²SCAN": -2.47, "RPBE": -2.48, "PBEsol": -2.3}, "initial-state_part_in_r²SCAN_eV": -0.16, "final-state_part_in_r²SCAN_eV": -2.31}], "in_r²SCAN": {"bader_charge_without_and_with_the_hole_e": [0.96, 0.33], "species'_gain_of_bader_electrons_with_the_hole": 0.98, "range_of_the_like_atoms'_initial-state_shifts_from_this_one_eV": [0.0, 0.26], "correction_for_the_hole's_images_already_included_eV": -0.01}}, {"line": "C 1s", "atom": "C9", "which_is": "C in CCTBA, bonded to 3 H and C", "atoms_like_it_with_itself": 3, "bond_lengths_ang": {"H": [1.09, 1.09, 1.09], "C": [1.54]}, "height_over_the_clean_face's_outermost_heavy_atom_ang": 4.1, "doubt": "The hole draws much of an electron from the slab, although it lies over 4 Å above the surface. That state may be weak in a spectrum, whose main line would then lie higher.", "binding_energy_eV": {"r²SCAN": 284.04, "RPBE": 284.11, "PBEsol": 284.03}, "shifts": [{"from": "free CCTBA's C bonded to 3 H and C", "eV": {"r²SCAN": -1.3, "RPBE": -1.32, "PBEsol": -1.18}, "initial-state_part_in_r²SCAN_eV": 0.23, "final-state_part_in_r²SCAN_eV": -1.53}], "in_r²SCAN": {"bader_charge_without_and_with_the_hole_e": [-0.04, -1.1], "species'_gain_of_bader_electrons_with_the_hole": 0.8, "range_of_the_like_atoms'_initial-state_shifts_from_this_one_eV": [-0.23, 0.32], "correction_for_the_hole's_images_already_included_eV": -0.09}}, {"line": "Rh 3d5/2", "atom": "Rh10", "which_is": "surface Rh bonded to 9 Rh, and to C and 2 Co of the species", "atoms_like_it_with_itself": 1, "bond_lengths_ang": {"Rh": "2.68 to 2.75", "species C": [2.01], "species Co": [2.59, 2.71]}, "height_over_the_clean_face's_outermost_heavy_atom_ang": 0.1, "binding_energy_eV": {"r²SCAN": 307.3, "RPBE": 307.28, "PBEsol": 307.25}, "shifts": [{"from": "the substrate's own line", "eV": {"r²SCAN": 0.08, "RPBE": 0.06, "PBEsol": 0.03}, "initial-state_part_in_r²SCAN_eV": -0.09, "final-state_part_in_r²SCAN_eV": 0.17}], "in_r²SCAN": {"bader_charge_without_and_with_the_hole_e": [-0.02, -0.14], "correction_for_the_hole's_images_already_included_eV": 0.0}}, {"line": "Rh 3d5/2", "atom": "Rh11", "which_is": "surface Rh bonded to 9 Rh, and to 2 C of the species", "atoms_like_it_with_itself": 1, "bond_lengths_ang": {"Rh": "2.66 to 2.77", "species C": [2.15, 2.21]}, "height_over_the_clean_face's_outermost_heavy_atom_ang": 0.2, "binding_energy_eV": {"r²SCAN": 307.13, "RPBE": 307.11, "PBEsol": 307.1}, "shifts": [{"from": "the substrate's own line", "eV": {"r²SCAN": -0.09, "RPBE": -0.11, "PBEsol": -0.12}, "initial-state_part_in_r²SCAN_eV": -0.29, "final-state_part_in_r²SCAN_eV": 0.2}], "in_r²SCAN": {"bader_charge_without_and_with_the_hole_e": [0.08, -0.04], "correction_for_the_hole's_images_already_included_eV": 0.0}}, {"line": "Rh 3d5/2", "atom": "Rh12", "which_is": "surface Rh bonded to 9 Rh, and to C of the species", "atoms_like_it_with_itself": 5, "bond_lengths_ang": {"Rh": "2.64 to 2.78", "species C": [1.95]}, "height_over_the_clean_face's_outermost_heavy_atom_ang": 0.1, "binding_energy_eV": {"r²SCAN": 307.24, "RPBE": 307.22, "PBEsol": 307.2}, "shifts": [{"from": "the substrate's own line", "eV": {"r²SCAN": 0.02, "RPBE": 0.0, "PBEsol": -0.02}, "initial-state_part_in_r²SCAN_eV": -0.26, "final-state_part_in_r²SCAN_eV": 0.28}], "in_r²SCAN": {"bader_charge_without_and_with_the_hole_e": [0.03, -0.08], "range_of_the_like_atoms'_initial-state_shifts_from_this_one_eV": [-0.04, 0.03], "correction_for_the_hole's_images_already_included_eV": 0.0}}], "agreement_of_the_functionals": {"shifts_whose_sign_they_agree_on": 9, "shifts_whose_sign_they_disagree_on": 0, "other_shifts_within_0.1_eV_of_zero_in_one_or_more": 3, "their_mean_span": "0.16 eV, or 9% of the shifts' mean size"}, "clean_face's_top_atoms'_binding_energies_in_r²SCAN_eV": ["Rh bonded to 9 Rh, 0.0 Å deep: 306.79", "Rh bonded to 12 Rh, 2.2 Å deep: 307.41"], "structure": {"about": "In Å, with z along the outward normal. The atoms with lines are numbered, and the rest of the species and the slab's nearest atoms follow.", "cell_ang": [[10.714, 0.0, 0.0], [-5.357, 9.279, 0.0], [0.0, 0.0, 22.0]], "atoms": ["Co1 0.00 0.00 0.00", "C2 -2.56 -0.56 -0.46", "O3 0.84 -4.04 0.62", "O4 -0.18 0.04 2.87", "Co5 -1.40 -2.32 0.14", "C6 -3.32 0.61 -0.38", "C7 1.74 -0.53 -0.07", "C8 -0.14 -0.02 1.72", "C9 -4.18 0.02 1.91", "Rh10 -1.37 -0.75 -2.07", "Rh11 -4.06 -0.70 -1.99", "Rh12 -2.74 -3.11 -2.01", "C -5.39 1.70 0.56", "C -4.01 1.14 0.87", "C -3.13 2.25 1.46", "C -1.38 -2.59 1.86", "O -1.37 -2.86 2.97", "C 0.12 -3.41 -0.07", "C -2.70 -3.69 -0.15", "O -3.21 -4.52 0.52", "C 0.04 1.88 -0.03", "O 0.08 2.78 0.71", "O 2.71 -0.69 0.59", "H -5.83 2.19 1.43", "H -6.08 0.91 0.25", "H -5.32 2.51 -0.21", "H -2.97 3.06 0.74", "H -3.63 2.68 2.34", "H -2.16 1.87 1.77", "H -4.73 -0.83 1.49", "H -3.21 -0.33 2.29", "H -4.74 0.40 2.76", "H -2.72 -1.25 0.44", "Rh 0.00 -3.08 -2.00", "Rh -0.06 1.62 -2.00", "Rh 1.35 -0.75 -2.03", "Rh -2.76 1.63 -2.04", "Rh -5.45 1.62 -2.14", "Rh -4.08 -5.37 -2.16", "Rh -6.71 -0.74 -2.15", "Rh -1.38 -5.39 -2.19", "Rh -1.38 -2.26 -4.28", "Rh -5.41 -3.04 -2.15", "Rh -0.05 0.04 -4.28", "Rh -2.71 0.04 -4.29", "Rh -2.72 -4.59 -4.31", "Rh 1.32 -5.36 -2.16", "Rh -4.04 -2.27 -4.27", "Rh -5.39 0.04 -4.28", "Rh -8.08 1.60 -2.18", "Rh -6.75 -5.36 -2.15", "Rh -8.04 -3.06 -2.16"]}, "run_times": ["the ground state of a slab in VASP, in PBEsol and then RPBE and then r²SCAN (94 atoms): 2,933 s on 16 vCPUs (AMD EPYC).", "a core hole of a slab in VASP, in PBEsol and then RPBE and then r²SCAN, 12 runs (94 atoms): 1,972 to 4,604 s each on 16 vCPUs (AMD EPYC, Intel Xeon)."]}